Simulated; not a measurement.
{"formula": "CaAu9Bi2", "space_group": "P6_3/mmc", "property": "relaxed structure and formation energy", "method": {"name": "r²SCAN", "program": "our DFT code", "known_error": "On alloys and other crystals with few anions or none in our tests, it missed measured formation enthalpies by 0.05 eV per atom and volumes by 1.5% on average. Its competing phases and elements may have used any of our builds. Put on one zero, their energies agreed within 0.13 meV per atom in nine of ten, but about one magnetic run in fifty ended in another state."}, "notes": ["A learned potential took the relaxation's first steps, and DFT finished it. No distortion of lower symmetry was looked for, except any that an order of spins or orbitals brings, so the crystal may be unstable against one.", "The hull is built from a list of measured and predicted phases of these elements, in the same method. Most of those were relaxed by a learned potential and then loosely by DFT, which in a few left the potential's cell as it was.", "In our tests the cohesive energies of 22 transition metals missed by 0.4 eV per atom on average, and a compound carries its elements' errors in proportion.", "The states at the Fermi level are averaged over about 0.1 eV.", "A label such as Au1 counts that element's sites, in the structure's order.", "The formation energy is relative to fcc Ca, fcc Au and rhombohedral Bi.", "Our list of phases has no other structure of this formula, so none was compared."], "values": {"formation_energy_eV_per_atom": -0.197, "energy_above_hull_meV_per_atom": 34, "cohesive_energy_eV_per_atom": 3.32, "band_gap_eV": 0.0, "states_at_fermi_level_per_eV_per_atom": 0.31, "unenhanced_sommerfeld_coefficient_mJ_per_K2_per_mol_of_atoms": 0.74, "density_g_per_cm3": 14.61, "volume_Å3_per_atom": 21.13, "magnetic_order": "none", "formation_energy_with_spin_orbit_eV_per_atom": -0.183, "band_gap_with_spin_orbit_eV": 0.0, "states_at_fermi_level_with_spin_orbit_per_eV_per_atom": 0.33, "dimensions_of_bonding": 3, "is_polar": false, "nearest_neighbours_Å": {"Au–Au": 2.78, "Ca–Au": 3.23, "Au–Bi": 3.27}, "neighbours": {"Ca": "18 Au (6 at 3.23 and 12 at 3.63 Å)", "Au1": "6 Au at 2.87 Å and 6 Bi at 3.27 Å [icosahedron]", "Au2": "9 Au (6 at 2.83 and 3 at 3.23 Å) and 3 Ca at 3.23 Å", "Au3": "9 Au (6 at 2.82 and 3 at 3.23 Å) and 3 Ca at 3.23 Å", "Au4": "7 Au at 2.78 to 2.87 Å, 3 Bi (1 at 3.32 and 2 at 3.34 Å) and 2 Ca at 3.63 Å [icosahedron]", "Bi": "12 Au (3 at 3.27, 3 at 3.32 and 6 at 3.34 Å) and 3 Bi at 3.40 Å"}, "lowest_mixture_of_other_formulas": [{"formula": "CaAu6", "space_group": "C2/c", "share_of_atoms": 0.583, "formation_energy_eV_per_atom": -0.388, "structure_is_from": "OQMD"}, {"formula": "AuBi", "space_group": "P6_3/mmc", "share_of_atoms": 0.333, "formation_energy_eV_per_atom": -0.012, "structure_is_from": "Alexandria"}, {"formula": "Au", "share_of_atoms": 0.083}], "energy_above_that_mixture_meV_per_atom": 34}, "structure": {"cell": {"a": 5.593, "c": 18.719}, "sites": [["Ca", "2c", "1/3", "2/3", 0.25], ["Au", "2a", 0, 0, 0], ["Au", "2b", 0, 0, 0.25], ["Au", "2d", "1/3", "2/3", 0.75], ["Au", "12k", 0.1676, 0.3352, 0.6265], ["Bi", "4f", "1/3", "2/3", 0.0287]], "relaxed_in": "r²SCAN", "before_relaxation": {"source": "a calculated one from the Alexandria database", "space_group": "P6_3/mmc", "cell": {"a": 5.616, "c": 19.028}, "sites": [["Ca", "2c", "1/3", "2/3", 0.25], ["Au", "2a", 0, 0, 0], ["Au", "2b", 0, 0, 0.25], ["Au", "2d", "1/3", "2/3", 0.75], ["Au", "12k", 0.1677, 0.3354, 0.626], ["Bi", "4f", "1/3", "2/3", 0.0325]]}}, "notes_on_the_results": {"notes": ["The values with spin–orbit coupling rest on a further run, with no atom moved. All the others leave it out. In our tests on six compounds, our DFT code and VASP differed by 0.01 eV per atom on average in the coupling's effect on the formation energy. The coupling's change in the states at the Fermi level is only rough, above all near a band's edge, since its tetrahedra aren't corrected for the bands' curvature.", "The relaxed crystal is itself among the listed phases, one from Alexandria.", "No lower state came from starting with parallel or opposed spins."]}, "run_times": {"relaxation_and_ground_state": ["The learned potential PET-MAD, first guess at the structure, which DFT may not use (24 atoms): 12 s on 4 vCPUs (Intel Xeon).", "Our DFT code, r²SCAN single point, 3 runs (24 atoms): from 22 s (98 k-points, light settings) to 72 s (32 k-points, spin-polarised) on 4 vCPUs, summing to 1.9 min.", "Our DFT code, r²SCAN single point, 9 runs: from 9 s (24 atoms, 98 k-points, spin-polarised, light settings) to 52 s (48 atoms, 48 k-points, spin-polarised, light settings) on 16 vCPUs, summing to 4.4 min.", "Our DFT code, r²SCAN relaxation (24 atoms, 98 k-points, 5 steps): 11 s on 16 vCPUs (AMD EPYC).", "Our DFT code, r²SCAN single point with band energies (24 atoms, 147 k-points, bands at 57 k-points): 17 s on 16 vCPUs (AMD EPYC).", "Our DFT code, r²SCAN single point with density of states (24 atoms, 54 k-points, 432-point k-mesh for the density of states): 11 s on 16 vCPUs (AMD EPYC).", "Our DFT code, r²SCAN+SOC single point with density of states (24 atoms, 54 k-points, 432-point k-mesh for the density of states): 44 s on 16 vCPUs (AMD EPYC).", "Together these used 1.7 vCPU-hours."]}}